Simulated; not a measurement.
{"formula": "Zn3BeS4", "space_group": "I-42m", "property": "point defect", "of": {"defect": "N on S's site"}, "method": {"name": "HSE06 supercell at one k-point, with the atoms held where r²SCAN left them after a search in PBEsol, and corrected for its size", "program": "VASP 6.6.1, with our DFT code for the band gap and the permittivities, and pydefect 0.10.1 for the correction", "known_error": "Only two deep acceptors' levels were checked, which were 0.06 and 0.13 eV deeper than measured."}, "notes": ["Charges from +3 to −1 were calculated, in a supercell of 48 atoms whose images lie 9.8 Å apart. There, at one mean-value k-point, away from Γ, VASP relaxed 13 defect structures with PBEsol, and then, with r²SCAN, the best at each charge that the defect held. A relaxation stops, often at its first step in the second functional, once it is predicted to gain under 4 meV more in the first or 8 meV in the second, and that gain is counted. One that runs out of steps may have up to 50 meV left. The size correction (after Kumagai and Oba) uses a static permittivity of 8.2 to 8.3 by axis.", "Only the nearest neighbours are listed, so longer bonds may be left out.", "The remaining notes are on the crystal's structure and ground state.", "The gap in r²SCAN is typically 20 to 30% too narrow, by our tests."], "caution": "Some of these results are doubtful; see the notes after them.", "values": {"host_band_gap_eV": 4.0, "stable_charges": [1, -1], "transition_levels": [{"charges": "+1/-1", "above_valence_band_eV": 0.63, "below_conduction_band_eV": 3.37}]}, "structure": {"cell": {"a": 5.262, "c": 10.485}, "sites": [["Zn", "2a", 0, 0, 0], ["Zn", "4d", 0, 0.5, 0.25], ["Be", "2b", 0, 0, 0.5], ["S", "8i", 0.2329, 0.2329, 0.382]], "relaxed_in": "r²SCAN", "starting_structure": "a calculated one from the Alexandria database"}, "ground_state": {"method": "r²SCAN", "program": "our DFT code", "energy_above_hull_meV_per_atom": 12, "magnetic_order": "none"}, "notes_on_the_results": {"notes": ["VASP then ran HSE06 on three of the defect's structures and on the perfect cell, with the atoms held. Those are the states that were stable in r²SCAN or might become so, and the hybrid hasn't tested any other charge. The valence-band top is the perfect cell's highest level, moved by r²SCAN's step from its k-point to the true top, and the gap of 4.0 eV is HSE06's by our DFT code.", "As the Fermi level rises through the gap, the defect's charge goes from +1 to −1. (+1/−1) lies 0.63 eV above the valence-band top and 3.37 eV below the conduction-band bottom. It takes more than one electron at once (negative U), and there the charge 0 lies 0.36 eV higher.", "Counting from the valence-band top, the study from r²SCAN's energies, in the same gap, has (+1/−1) at 0.51 eV.", "At a charge of −1, it has 1 Be at 1.65 Å and 3 Zn at 1.98 Å, where S had 1 Be at 2.13 Å and 3 Zn at 2.33 Å. At a charge of +1, it has 1 Be at 1.68 Å, 1 S at 1.81 Å and 2 Zn at 2.05 Å, where S had 1 Be at 2.13 Å and 3 Zn at 2.33 Å (of which 1 Zn is now 3.84 Å away), and lies 1.0 Å off the site, and one S atom has moved 0.8 Å towards the defect's site.", "HSE06 often makes so wide a gap too narrow, by a few tenths of an eV or, in the widest, by over 2 eV, so levels may lie further from one edge or both than is given, and one just inside the true gap may be missed."]}, "run_times": {"this_property": ["Our DFT code, r²SCAN single point (8 atoms, 75 k-points): 5 s on 4 vCPUs (AMD EPYC).", "Our DFT code, HSE06 single point with band energies (8 atoms, 32 k-points, bands at 1 k-point): 16 s on 16 vCPUs (AMD EPYC).", "Our DFT code, r²SCAN single point with band energies (8 atoms, 147 k-points, bands at 4 k-points): 6 s on 4 vCPUs (AMD EPYC).", "Our DFT code, r²SCAN DFPT Γ-point phonons, permittivity and Born charges with their ground state (8 atoms, 75 k-points, further k-points of its own for the field's response): 39 s on 4 vCPUs (AMD EPYC).", "pydefect, finite-size charge corrections, 18 runs: 1 to 3 s each on 4 vCPUs (AMD EPYC), summing to 45 s.", "Its runs, timed or not, include those on the perfect crystal, and the semilocal search for the defect's structures."]}}